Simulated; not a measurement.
{"material": "amorphous Sn₀.₇La₀.₃O₁.₈₅ on InAs", "family": "amorphous insulators on silicon, germanium and other cubic channels", "design": {"channel": "InAs", "host": "Sn", "guest": "La", "share": 0.3, "nitrogen": 0}, "what": "one cell of amorphous Sn₀.₇La₀.₃O₁.₈₅", "formula": "La12Sn28O74", "method": "Quenched from the melt with the learned potential PET-MAD, which also gave the vibrations, and relaxed with its cell in r²SCAN (our DFT code). The gap with vibrations is from one snapshot, so its difference from the gap at rest is noisy. A gap is at Γ. It passes over one filled level for every 20 anions, and up to as many empty ones that are spread over fewer than ten atoms. The optical permittivity is from r²SCAN in VASP.", "check_against_measurements": {"summary": "This method failed its check, against internal photoemission from one group on 12 channels and photoemission from seven groups on silicon. Between channels, a change in the insulator's conduction edge over the channel's valence edge was 0.68 eV off (root mean square), where 0.5 was allowed and predicting no change gives 0.70. A change of insulator was 0.69 eV off for electrons, against 0.64, and 0.87 for holes, against 0.92. Without silica, both were about twice as far off as predicting no change. Against internal photoemission, the conduction edges of insulators other than silica lay 0.5 eV too low on silicon, on average, and 0.5 eV too high on germanium. Barriers for holes were 0.7 eV too high on average, and Al₂O₃'s and HfO₂'s on silicon 0.9 to 2.3 eV too high. Nine of the alloy channels weren't compared, SiGe among them. The channel's gap, which the barrier for electrons subtracts, is unchecked, as are the density, the permittivity and the bonds.", "properties": {}}, "caveats": ["By our own rule, a cell is partly crystallised if its cations' strongest Bragg peak is over half a perfect crystal's. Glassy ones have 0.15 to 0.4 of it, and some lie between.", "The hybrid's gaps of these glasses can miss those of real films by about 2 eV either way. Silica's is 9.9 eV against a measured 8.9 (Afanas'ev and Stesmans, 2000)."], "quench_ps": 14.1, "partly_crystallised": false, "density_g_cm3": 6.307, "optical_permittivity_zz": 3.987, "gap_ev": {"r2scan": 2.389, "hse06": 3.375, "dielectric_dependent_pbe0": 4.117, "dielectric_dependent_pbe0_with_vibrations": 3.913}, "cations": {"La": {"anions_around": 7.833, "median_bond_angstrom": 2.554}, "Sn": {"anions_around": 5.536, "median_bond_angstrom": 2.056}}, "largest_force_left_ev_angstrom": 0.052, "structure_from_learned_potential": {"lattice_angstrom": [[11.758, 0.0, 0.0], [0.0, 11.758, 0.0], [0.0, 0.0, 11.758]], "sites_fractional": [["O", 0.1295, 0.5702, 0.013], ["O", 0.7237, 0.4744, 0.8183], ["O", 0.2687, 0.7758, 0.9507], ["Sn", 0.0083, 0.341, 0.5454], ["O", 0.8139, 0.1093, 0.32], ["Sn", 0.2496, 0.4484, 0.9506], ["Sn", 0.5911, 0.5203, 0.7161], ["O", 0.9516, 0.6402, 0.4301], ["Sn", 0.0342, 0.0633, 0.6425], ["O", 0.2192, 0.4795, 0.2578], ["O", 0.1965, 0.3328, 0.0696], ["O", 0.5161, 0.5451, 0.8741], ["O", 0.3679, 0.3203, 0.6671], ["O", 0.0848, 0.0797, 0.4768], ["O", 0.1488, 0.3714, 0.6353], ["Sn", 0.5464, 0.5183, 0.0484], ["La", 0.8655, 0.7356, 0.2666], ["Sn", 0.0261, 0.7728, 0.5434], ["O", 0.2184, 0.0703, 0.0187], ["Sn", 0.6761, 0.3287, 0.9199], ["O", 0.6028, 0.2344, 0.7973], ["La", 0.817, 0.3469, 0.2742], ["La", 0.3833, 0.9089, 0.0693], ["Sn", 0.2287, 0.2702, 0.7521], ["O", 0.7923, 0.9307, 0.9951], ["O", 0.5424, 0.3279, 0.0294], ["O", 0.7593, 0.7366, 0.8669], ["O", 0.9165, 0.4618, 0.6215], ["Sn", 0.1315, 0.6096, 0.3682], ["O", 0.3015, 0.6507, 0.408], ["O", 0.2477, 0.301, 0.4147], ["O", 0.6603, 0.9582, 0.4411], ["La", 0.0536, 0.5714, 0.7685], ["O", 0.7658, 0.9033, 0.2176], ["O", 0.294, 0.7518, 0.1851], ["O", 0.6161, 0.3254, 0.2721], ["Sn", 0.1658, 0.7258, 0.0792], ["O", 0.5603, 0.0787, 0.2872], ["La", 0.7848, 0.1368, 0.7322], ["O", 0.6816, 0.7462, 0.3635], ["O", 0.9809, 0.2794, 0.3895], ["La", 0.2946, 0.4762, 0.5512], ["O", 0.0953, 0.8793, 0.0628], ["O", 0.3296, 0.2875, 0.8959], ["O", 0.9285, 0.4778, 0.9494], ["Sn", 0.6584, 0.1249, 0.4326], ["Sn", 0.9367, 0.0242, 0.4086], ["La", 0.1549, 0.9249, 0.8505], ["La", 0.5245, 0.6594, 0.4404], ["O", 0.1706, 0.1138, 0.7426], ["O", 0.1698, 0.1735, 0.2343], ["O", 0.3045, 0.9336, 0.4754], ["Sn", 0.9824, 0.5322, 0.1101], ["O", 0.1225, 0.7837, 0.3917], ["Sn", 0.4001, 0.9311, 0.6131], ["Sn", 0.6531, 0.8229, 0.9881], ["O", 0.9719, 0.1025, 0.079], ["O", 0.1286, 0.6415, 0.5985], ["O", 0.2607, 0.9699, 0.2472], ["O", 0.9829, 0.9687, 0.2532], ["O", 0.5057, 0.8351, 0.9122], ["O", 0.7139, 0.4525, 0.0413], ["O", 0.0787, 0.8974, 0.6468], ["O", 0.4504, 0.5814, 0.6386], ["Sn", 0.8277, 0.5761, 0.536], ["La", 0.9959, 0.2716, 0.974], ["O", 0.4479, 0.1088, 0.0694], ["O", 0.7233, 0.1748, 0.1117], ["O", 0.1209, 0.3664, 0.8526], ["O", 0.8906, 0.7093, 0.6358], ["O", 0.0048, 0.366, 0.1667], ["Sn", 0.8792, 0.87, 0.8525], ["O", 0.6328, 0.1066, 0.6075], ["La", 0.3144, 0.1271, 0.3923], ["O", 0.9666, 0.0204, 0.8116], ["Sn", 0.3125, 0.2113, 0.0545], ["O", 0.6514, 0.6607, 0.0456], ["O", 0.4487, 0.4588, 0.4091], ["Sn", 0.1252, 0.3303, 0.2959], ["O", 0.0674, 0.6533, 0.2113], ["O", 0.3124, 0.8752, 0.742], ["O", 0.0923, 0.4586, 0.4301], ["O", 0.5894, 0.3815, 0.6156], ["O", 0.0146, 0.7693, 0.8484], ["Sn", 0.5091, 0.2217, 0.65], ["O", 0.3719, 0.4986, 0.0606], ["O", 0.9677, 0.2234, 0.6622], ["Sn", 0.5978, 0.375, 0.4399], ["O", 0.7554, 0.9369, 0.7587], ["Sn", 0.5594, 0.2054, 0.1625], ["O", 0.6786, 0.627, 0.6104], ["O", 0.3932, 0.2782, 0.2051], ["O", 0.2539, 0.5482, 0.8114], ["O", 0.819, 0.2472, 0.8999], ["O", 0.9046, 0.859, 0.4488], ["Sn", 0.7878, 0.5865, 0.953], ["Sn", 0.8285, 0.0413, 0.1473], ["Sn", 0.3843, 0.4488, 0.2416], ["La", 0.7281, 0.8496, 0.5903], ["O", 0.392, 0.0971, 0.6225], ["La", 0.3919, 0.703, 0.8043], ["O", 0.8647, 0.5305, 0.2337], ["O", 0.7381, 0.2726, 0.4598], ["O", 0.5662, 0.8811, 0.1262], ["O", 0.8941, 0.6745, 0.0587], ["O", 0.4607, 0.8247, 0.337], ["O", 0.8698, 0.0415, 0.5686], ["Sn", 0.1145, 0.0247, 0.1584], ["Sn", 0.611, 0.8935, 0.2915], ["O", 0.5189, 0.8156, 0.6013], ["O", 0.7186, 0.5006, 0.4217], ["Sn", 0.288, 0.8231, 0.3445], ["O", 0.5068, 0.2259, 0.4658], ["O", 0.519, 0.5455, 0.2151]]}, "structure_after_r2scan": {"lattice_angstrom": [[11.883, -0.101, -0.147], [-0.101, 11.714, -0.093], [-0.147, -0.093, 11.683]], "sites_fractional": [["O", 0.1276, 0.5697, 0.0096], ["O", 0.7216, 0.4741, 0.819], ["O", 0.2649, 0.7792, 0.9513], ["Sn", 0.0071, 0.3397, 0.547], ["O", 0.8152, 0.11, 0.3199], ["Sn", 0.2473, 0.4475, 0.9529], ["Sn", 0.5916, 0.5244, 0.7167], ["O", 0.9523, 0.6371, 0.4308], ["Sn", 0.0294, 0.0648, 0.6461], ["O", 0.2217, 0.4806, 0.2573], ["O", 0.1959, 0.3306, 0.0696], ["O", 0.5183, 0.5477, 0.8755], ["O", 0.3692, 0.3218, 0.6682], ["O", 0.0779, 0.0832, 0.4816], ["O", 0.1518, 0.3651, 0.6308], ["Sn", 0.5486, 0.5173, 0.0498], ["La", 0.8616, 0.7307, 0.2665], ["Sn", 0.0272, 0.7705, 0.5443], ["O", 0.2141, 0.0688, 0.0192], ["Sn", 0.6765, 0.3277, 0.9219], ["O", 0.602, 0.2326, 0.7979], ["La", 0.8163, 0.345, 0.2712], ["La", 0.3855, 0.9047, 0.0766], ["Sn", 0.2319, 0.2707, 0.7512], ["O", 0.7942, 0.9294, 0.998], ["O", 0.5437, 0.327, 0.0289], ["O", 0.7597, 0.7353, 0.8671], ["O", 0.919, 0.4621, 0.6211], ["Sn", 0.1351, 0.6111, 0.3642], ["O", 0.3039, 0.6537, 0.4087], ["O", 0.2508, 0.3047, 0.4131], ["O", 0.6649, 0.9585, 0.4394], ["La", 0.0536, 0.5733, 0.7719], ["O", 0.7666, 0.9016, 0.2196], ["O", 0.2844, 0.7507, 0.1847], ["O", 0.616, 0.3246, 0.2713], ["Sn", 0.1568, 0.7296, 0.0744], ["O", 0.5614, 0.0776, 0.2849], ["La", 0.7823, 0.1357, 0.7317], ["O", 0.6789, 0.7453, 0.3629], ["O", 0.9817, 0.283, 0.3878], ["La", 0.2953, 0.4748, 0.5499], ["O", 0.0874, 0.8813, 0.0592], ["O", 0.3293, 0.2882, 0.8982], ["O", 0.9251, 0.4763, 0.9469], ["Sn", 0.6573, 0.1249, 0.4322], ["Sn", 0.9336, 0.0213, 0.4085], ["La", 0.1575, 0.9265, 0.8473], ["La", 0.5217, 0.662, 0.4379], ["O", 0.1694, 0.115, 0.7434], ["O", 0.1678, 0.1739, 0.2376], ["O", 0.3127, 0.9367, 0.4749], ["Sn", 0.9826, 0.5298, 0.1079], ["O", 0.1261, 0.7829, 0.3963], ["Sn", 0.4053, 0.9333, 0.617], ["Sn", 0.6542, 0.821, 0.9855], ["O", 0.969, 0.1067, 0.0832], ["O", 0.1299, 0.6469, 0.6086], ["O", 0.2575, 0.9708, 0.2478], ["O", 0.9818, 0.9678, 0.2526], ["O", 0.5058, 0.831, 0.9114], ["O", 0.7144, 0.4536, 0.0433], ["O", 0.0761, 0.9, 0.6479], ["O", 0.4516, 0.584, 0.6401], ["Sn", 0.8286, 0.5754, 0.5362], ["La", 0.9973, 0.2675, 0.9683], ["O", 0.4439, 0.1065, 0.0668], ["O", 0.7199, 0.171, 0.1115], ["O", 0.122, 0.3641, 0.8498], ["O", 0.8916, 0.7094, 0.6367], ["O", 0.0063, 0.3658, 0.1648], ["Sn", 0.881, 0.8708, 0.8574], ["O", 0.6298, 0.1077, 0.6061], ["La", 0.3145, 0.1301, 0.3915], ["O", 0.9677, 0.0224, 0.816], ["Sn", 0.3104, 0.2098, 0.0532], ["O", 0.655, 0.6615, 0.0487], ["O", 0.4514, 0.4592, 0.4084], ["Sn", 0.1251, 0.3322, 0.2957], ["O", 0.0667, 0.6532, 0.2095], ["O", 0.3149, 0.8738, 0.7399], ["O", 0.0989, 0.4625, 0.4316], ["O", 0.5883, 0.3838, 0.6154], ["O", 0.0141, 0.7705, 0.851], ["Sn", 0.5091, 0.2246, 0.6492], ["O", 0.374, 0.498, 0.0608], ["O", 0.9638, 0.2252, 0.6655], ["Sn", 0.5993, 0.3751, 0.439], ["O", 0.7573, 0.9357, 0.7611], ["Sn", 0.5586, 0.2032, 0.1599], ["O", 0.6794, 0.6255, 0.6081], ["O", 0.394, 0.2787, 0.2027], ["O", 0.2548, 0.5458, 0.8138], ["O", 0.8164, 0.2463, 0.9024], ["O", 0.9063, 0.8552, 0.4471], ["Sn", 0.7874, 0.586, 0.9536], ["Sn", 0.8278, 0.0407, 0.1485], ["Sn", 0.3844, 0.4498, 0.2394], ["La", 0.7313, 0.848, 0.5888], ["O", 0.3929, 0.0983, 0.6339], ["La", 0.3877, 0.701, 0.805], ["O", 0.8659, 0.5267, 0.2291], ["O", 0.7374, 0.2726, 0.4615], ["O", 0.5704, 0.884, 0.1213], ["O", 0.8973, 0.6745, 0.0584], ["O", 0.4592, 0.8266, 0.3242], ["O", 0.8668, 0.0374, 0.5697], ["Sn", 0.1109, 0.0254, 0.1587], ["Sn", 0.6129, 0.8919, 0.289], ["O", 0.5221, 0.8204, 0.5974], ["O", 0.7235, 0.4969, 0.4191], ["Sn", 0.2882, 0.8249, 0.3445], ["O", 0.5061, 0.2249, 0.4646], ["O", 0.5206, 0.5473, 0.2164]]}, "run_times": ["r²SCAN and HSE06 on the channel's crystal in our DFT code (8 atoms): 52 s on 16 vCPUs (AMD EPYC).", "melt, quench and vibrations of the glass with PET-MAD, 6 runs (114 atoms): 973 to 2,774 s each on 4 vCPUs (AMD EPYC, Intel Xeon).", "r²SCAN relaxation of the glass in our DFT code, 6 runs (114 atoms): 178 to 932 s each on 16 vCPUs (AMD EPYC, Intel Xeon).", "levels of the glass in our DFT code, once with HSE06 and twice with dielectric-dependent PBE0, 6 runs (114 atoms): 423 to 770 s each on 16 vCPUs (AMD EPYC, Intel Xeon).", "melt and quench of the insulator on the channel with PET-MAD, 10 runs (254 atoms): 618 to 1,556 s each on 16 vCPUs (AMD EPYC, Intel Xeon).", "r²SCAN relaxation of the stack in our DFT code, 10 runs (254 atoms): 526 to 1,559 s each on 16 vCPUs (AMD EPYC, Intel Xeon)."]}